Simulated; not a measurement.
{"material": "P6₃/mmc Os(0001) on Fd-3m LaRh₂(111)", "family": "joints between two conductors", "design": {"substrate": "LaRh2", "film": "Os", "fit": 1}, "method": "One abrupt interface between two stoichiometric slabs in vacuum, at 0 K, with the film strained to the substrate. Indices are on the axes of each space group's standard setting. Each crystal was relaxed beforehand in r²SCAN+rVV10 in VASP. The learned potential PET-MAD ranked its faces and endings, and with D3 chose the arrangement, and but for magnetic metals and some other magnets set the film's thinning and inner displacements and each slab's far face, which DFT holds as they are. r²SCAN+rVV10 in our DFT code (PAW, 480 eV, dipole correction) relaxed up to 6 Å on each side of the interface, and the same atoms of each slab alone, for up to three pairs of endings. The values are those of the pair with the highest work of separation less the cost of its two cuts, which is the potential's less what the bare slabs gain in DFT.", "check_against_measurements": {"summary": "The works were compared with published values for 30 pairs. The 6 pairs of solid elements, whose values rest on estimated surface energies, were 0.27 J/m² off (root mean square), but the 24 of a metal on a carbide, nitride or boride, mostly measured as liquid drops and then raised by 28% (the median by which the solid metals' calculated surface energies exceed their liquids' measured surface tensions), were 1.3 J/m² too high on average, and their differences hardly beat predicting none (1.15 against 1.26 J/m²). The work functions of 41 faces, nearly all of elements, were 0.31 eV off, and 0.11 eV too low on average. Works between other compounds, and the distance, are unchecked. About a fifth of the library was added after this comparison: most of its magnets, ordered alloys and semimetals, every crystal of over 24 atoms, and those with Pr, Nd or a noble gas.", "properties": {"work of separation": {"bar": "missed, with an error in a change of 1.18 J/m², against a bar of 0.45 and 1.44 for predicting no change", "least_change_taken_as_resolved": "1.45 J/m²"}, "contact potential": {"bar": "missed, with an error in a change of 0.41 eV, against a bar of 0.30 and 0.82 for predicting no change", "least_change_taken_as_resolved": "0.45 eV"}}}, "warnings": ["Nothing tests how far the two crystals would react in time, or whether this interface could be grown. Other faces, endings or oxygen contents can give very different values."], "substrate": {"formula": "LaRh2", "space_group": "Fd-3m", "lattice_lengths_A": [7.628, 7.628, 7.628], "face": "(111)", "cells_in_the_ending": 1, "outer_planes_before_relaxing": "Rh, La at 0.6 Å, Rh₃ at 2.2 Å", "on_the_relaxed_bare_face": "each element's outermost atom lies at a depth of 0.0 Å for Rh and 0.3 Å for La", "bare_work_function_eV": 3.05}, "film": {"formula": "Os", "space_group": "P6_3/mmc", "lattice_lengths_A": [2.728, 2.728, 4.315], "face": "(0001)", "cells_in_the_ending": 1, "outer_planes_before_relaxing": "Os, Os at 2.2 Å", "note": "The lattice lengths are the unstrained crystal's, and the bare levels the strained film's.", "bare_work_function_eV": 5.5}, "fit": "4 cells of Os(0001) on 1 of LaRh₂(111), with [2-1-10] along [10-1], in 25.2 Å² and 42 atoms; the film is strained by −1.2% and −1.2% in the plane and +0.7% along its normal", "values": {"work_of_separation_J_per_m2": 3.39, "shortest_distance_across_A": 2.67, "contact_potential_eV": 2.45}, "standard_errors": {}, "definitions": {"work_of_separation_J_per_m2": "The energy to part the interface into two relaxed slabs, with the film still strained.", "shortest_distance_across_A": "The shortest distance between an atom of the substrate and one of the film.", "contact_potential_eV": "The film's work function less the substrate's, on the bare faces that join."}, "search": ["the learned potential PET-MAD, with D3's dispersion, relaxed 32 placings of 2 pairs of endings, and has a work of separation of 3.59 J/m² for this one", "LaRh₂ ends, before relaxing and in one cell of its face, in Rh, La at 0.6 Å, Rh₃ at 2.2 Å", "Os ends, before relaxing and in one cell of its face, in Os, Os at 2.2 Å"], "other_endings": [], "bonding": "shortest distance across 2.67 Å (Os–Rh, the film's atom first); contacts within 1.17 times their covalent radii and 0.7 Å of both atoms' shortest: Os–Rh 11.9 per nm² at 2.67–2.69 Å, Os–La 4.0 per nm² at 2.77 Å", "structure": {"cell_A": [[5.394, 0.0, 0.0], [-2.697, 4.671, 0.0], [0.0, 0.0, 38.4]], "symbols": "La Rh Rh Rh La Rh La Rh Rh Rh La Rh La Rh Rh Rh La Rh Os Os Os Os Os Os Os Os Os Os Os Os Os Os Os Os Os Os Os Os Os Os Os Os", "substrate_atoms": 18, "positions_from_the_learned_potential_A": [[0.01, 3.12, 6.53], [4.07, 0.77, 7.98], [1.34, 0.76, 7.97], [2.7, 3.14, 7.98], [-0.0, 3.11, 9.72], [2.7, 1.55, 10.1], [2.69, 4.67, 10.72], [1.35, 2.34, 12.36], [-1.35, 2.34, 12.36], [2.7, -0.0, 12.36], [-0.0, 0.0, 14.04], [0.0, 3.12, 14.56], [2.69, 1.56, 15.15], [-1.34, 3.9, 16.77], [1.34, 3.9, 16.78], [0.01, 1.58, 16.77], [2.71, 1.58, 18.46], [-0.0, 0.01, 18.91], [4.02, 2.33, 31.87], [2.67, 1.55, 29.77], [4.02, 2.32, 27.58], [2.67, 1.55, 25.42], [4.04, 2.33, 23.25], [2.67, 1.54, 21.22], [1.33, 2.33, 31.87], [-0.02, 1.55, 29.77], [1.32, 2.32, 27.58], [-0.02, 1.54, 25.41], [1.31, 2.34, 23.25], [-0.02, 1.6, 21.04], [2.67, 4.66, 31.87], [1.33, 3.88, 29.77], [2.67, 4.66, 27.58], [1.33, 3.89, 25.41], [2.67, 4.66, 23.18], [1.29, 3.86, 21.04], [-0.02, 4.66, 31.87], [-1.37, 3.88, 29.77], [-0.02, 4.66, 27.58], [-1.38, 3.89, 25.41], [-0.02, 4.64, 23.25], [-1.33, 3.86, 21.04]], "relaxed_positions_A": [[0.01, 3.12, 6.53], [4.07, 0.77, 7.98], [1.34, 0.76, 7.97], [2.7, 3.14, 7.98], [-0.0, 3.11, 9.72], [2.7, 1.55, 10.1], [2.69, 4.67, 10.72], [1.35, 2.34, 12.36], [-1.35, 2.34, 12.36], [2.7, 0.0, 12.36], [-0.0, 0.0, 14.04], [-0.01, 3.12, 14.55], [2.7, 1.56, 15.14], [-1.34, 3.89, 16.76], [1.34, 3.89, 16.75], [0.0, 1.57, 16.75], [2.69, 1.57, 18.42], [-0.01, 0.0, 18.9], [4.04, 2.32, 31.86], [2.69, 1.54, 29.76], [4.04, 2.32, 27.56], [2.67, 1.55, 25.38], [4.04, 2.33, 23.22], [2.68, 1.54, 21.19], [1.34, 2.32, 31.86], [-0.0, 1.54, 29.76], [1.34, 2.32, 27.56], [-0.02, 1.54, 25.36], [1.32, 2.33, 23.22], [-0.02, 1.59, 21.05], [2.69, 4.66, 31.86], [1.34, 3.88, 29.76], [2.69, 4.65, 27.56], [1.33, 3.89, 25.36], [2.68, 4.66, 23.19], [1.3, 3.86, 21.05], [-0.0, 4.66, 31.86], [-1.35, 3.88, 29.76], [-0.01, 4.65, 27.56], [-1.38, 3.89, 25.36], [-0.01, 4.65, 23.22], [-1.33, 3.86, 21.06]], "largest_force_eV_per_A": 0.023}, "run_times": ["structure search with the learned potential PET-MAD and D3 (42 atoms): 106 s on 16 vCPUs (Intel Xeon).", "r²SCAN+rVV10 relaxation of a slab in our DFT code, 2 runs (18 to 42 atoms): 84 to 315 s each on 16 vCPUs (AMD EPYC).", "r²SCAN+rVV10 single point of a slab in our DFT code, 2 runs (18 to 42 atoms): 59 to 312 s each on 16 vCPUs (AMD EPYC).", "r²SCAN+rVV10 relaxation of a slab in our DFT code (24 atoms): 31 s on 16 vCPUs (AMD EPYC).", "r²SCAN+rVV10 single point of a slab in our DFT code (24 atoms): 22 s on 16 vCPUs (AMD EPYC)."]}